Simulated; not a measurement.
{"formula": "SrV2O6", "space_group": "C2/c", "property": "electronic permittivity and Born charges", "method": {"name": "HSE06 perturbation theory, with the ions held, on the structure from r²SCAN", "program": "dft", "known_error": "In our tests of HSE06 on 19 crystals without moments, the electronic permittivity was typically 2% from the measured one, and at worst 35% too low."}, "notes": ["The indices and the reflectance, at normal incidence, hold well below the gap and above the vibrations, and the polarisability is by Clausius and Mossotti's relation. A single permittivity is a mean over directions, and the single index and the reflectance follow from the mean electronic permittivity. The principal indices are listed lowest first, and the birefringence is their spread.", "Tensors have x along a and y in the plane of a and b, and a Born tensor is that of the atom at its site's listed position, with a row for each direction of the field. An element's sites are numbered in the structure's order.", "The structure's stability wasn't tested in HSE06.", "The remaining notes are on the crystal's structure and ground state.", "In our tests on thirteen oxides of pentavalent V, the gap in r²SCAN was from 13% narrower than the measured one to 30% wider, and more often wider."], "values": {"electronic_permittivity": 2.98, "refractive_index": 1.73, "principal_refractive_indices": [1.656, 1.7, 1.819], "birefringence": 0.163, "reflectance_below_the_gap": 0.071, "electronic_polarisability_Å3_per_formula_unit": 15.1, "electronic_permittivity_tensor": [[2.78, 0, -0.15], [0, 2.89, 0], [-0.15, 0, 3.27]], "born_charges_e": [{"site": "Sr", "mean": 2.83, "tensor": [[3.16, 0, 0.39], [0, 2.99, 0], [0.33, 0, 2.34]]}, {"site": "V", "mean": 4.12, "tensor": [[3.39, 0.68, -0.72], [-0.05, 3.64, 0.04], [-0.69, 0, 5.34]]}, {"site": "O1", "mean": -1.65, "tensor": [[-2.58, -0.36, -0.73], [-0.31, -0.95, 0.13], [-0.64, 0.06, -1.43]]}, {"site": "O2", "mean": -2.28, "tensor": [[-1.25, 0.67, 1.22], [0.5, -1.25, -1.46], [1.17, -2.07, -4.35]]}, {"site": "O3", "mean": -1.61, "tensor": [[-1.14, -1.13, 0.02], [-0.84, -2.94, -0.11], [-0.01, -0.29, -0.74]]}]}, "structure": {"cell": {"a": 10.845, "b": 10.483, "c": 5.916, "beta": 109.01}, "sites": [["Sr", "4e", 0, 0.1231, 0.25], ["V", "8f", 0.2013, 0.4263, 0.2308], ["O", "8f", 0.1366, 0.0597, 0.6651], ["O", "8f", 0.1408, 0.4942, 0.45], ["O", "8f", 0.1598, 0.2757, 0.2019]], "relaxed_in": "r²SCAN", "starting_structure": "a calculated one from the Alexandria database"}, "ground_state": {"method": "r²SCAN", "program": "dft", "energy_above_hull_meV_per_atom": 22, "magnetic_order": "none"}, "notes_on_the_results": {"notes": ["The remaining notes are on the crystal's structure and ground state.", "The crystal lies 22 meV per atom above another structure of this formula, a measured one (COD 1540209) in space group Pnma."]}, "run_times": {"this_property": ["HSE06 single point (18 atoms, 12 k-points): 13 s on 16 vCPUs (AMD EPYC).", "HSE06 DFPT permittivity and Born charges with their ground state (18 atoms, 12 k-points): 6.5 min on 16 vCPUs (AMD EPYC).", "Together these used 1.8 vCPU-hours."]}}